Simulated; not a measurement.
{"formula": "La4GeBiN", "space_group": "Cmcm", "property": "plasma frequency and Fermi velocity", "method": {"name": "r²SCAN+rVV10", "program": "The DFT code and BoltzTraP2 26.3.1", "known_error": "In our tests on 28 metals, its plasma frequencies missed the measured ones by 13% in the median and were mostly too high, most of all in the magnets Fe and FeSn, at 1.7 and 2.6 times the measured."}, "notes": ["BoltzTraP2 interpolated the bands from 240 irreducible k-points. The sums over the Fermi surface are at 300 K, without spin–orbit coupling. The plasma frequency is Drude's, unscreened. All electrons are taken to have one mean free path λ, which isn't calculated. Correlations that make electrons heavier are left out.", "These are the figures of the magnetic order that is given, and can change much with that order.", "The remaining notes are on the crystal's structure and ground state.", "r²SCAN+rVV10 can give a metal moments that are too large, or that the real one lacks, and can choose the wrong order."], "structure": {"cell": {"a": 6.813, "b": 17.512, "c": 6.806}, "sites": [["La", "4c", 0, 0.065, 0.25], ["La", "4c", 0, 0.416, 0.25], ["La", "8d", 0.25, 0.25, 0], ["Ge", "4c", 0, 0.8857, 0.25], ["Bi", "4c", 0, 0.6082, 0.25], ["N", "4c", 0, 0.2798, 0.25]], "relaxed_in": "r²SCAN+rVV10", "starting_structure": "a calculated one from the Alexandria database"}, "values": {"plasma_frequency_eV": 2.16, "rms_fermi_velocity_1e5_m_per_s": 3.26, "resistivity_times_mean_free_path_1e-16_ohm_m2": 36.6, "lowest_plasma_frequency_eV": 1.55, "highest_plasma_frequency_eV": 2.47, "resistivity_times_mean_free_path_along_best_axis_1e-16_ohm_m2": 29.8, "resistivity_times_mean_free_path_along_worst_axis_1e-16_ohm_m2": 61.8, "spin_polarisation_of_current_percent": 5}, "ground_state": {"method": "r²SCAN+rVV10", "program": "dft", "energy_above_hull_meV_per_atom": 81, "magnetic_order": "ferromagnetic"}, "notes_on_the_results": {"notes": ["The plasma frequency is 2.47 eV along c, 2.34 along a and 1.55 along b, with a root mean square of 2.16.", "The resistivity times λ is 29.8 × 10⁻¹⁶ Ω m² along c, 31.0 along a and 61.8 along b, with a harmonic mean of 36.6.", "The mean plasma frequency is 1.56 eV for the majority spin and 1.49 eV for the minority spin, which add in squares. In these sums the two spins have 0.34 and 0.14 states per eV and atom, with root-mean-square velocities of 2.82 and 4.13 × 10⁵ m/s. With one relaxation time, the current's spin polarisation is 5%, in favour of the majority spin."]}, "run_times": {"this_property": ["r²SCAN+rVV10 single point with band energies, 5 runs (14 atoms, 200 k-points, spin-polarised): from 44 s (bands at 102 k-points) to 2.3 min (bands at 320 k-points) on 16 vCPUs, summing to 8.5 min.", "BoltzTraP2, band interpolation and Boltzmann transport, 3 runs (14 atoms): from 3 s (15 bands, 42 irreducible k-points) to 5 s (16 bands, 240 irreducible k-points) on 4 vCPUs (AMD EPYC), summing to 11 s.", "Together these used 2.3 vCPU-hours."]}}